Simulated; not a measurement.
{"formula": "FeB2", "space_group": "P6_3/mmc", "property": "altermagnetism and spin splitting", "method": {"name": "r²SCAN", "program": "dft", "known_error": "Its classing of a given order agreed with a second analysis for all 137 antiferromagnets in our tests, so it is as sure as the calculated order and structure."}, "notes": ["The remaining notes are on the crystal's structure and ground state.", "r²SCAN puts the magnetic metals Cr, Fe and Co too low in energy beside many of their compounds, so one that has been made can seem unstable, most of all where that element is among its competing phases.", "r²SCAN can give a metal moments that are too large, or that the real one lacks, and can choose the wrong order."], "caution": "The crystal's structure or ground state is in some doubt; see the notes after the results.", "structure": {"cell": {"a": 2.8, "c": 6.704}, "sites": [["Fe", "2c", "1/3", "2/3", 0.25], ["B", "4f", "1/3", "2/3", 0.5559]], "relaxed_in": "r²SCAN", "starting_structure": "a calculated one from the Alexandria database"}, "values": {"is_altermagnet": false, "largest_spin_moment_within_a_sphere_μB": 0.9}, "ground_state": {"method": "r²SCAN", "program": "dft", "energy_above_hull_meV_per_atom": 68, "magnetic_order": "antiferromagnetic"}, "notes_on_the_results": {"notes": ["In the calculated order, spins are parallel out to 2.80 Å, and opposed in all of the Fe–Fe pairs at 3.72 Å and in all at 4.66 Å. The real crystal's pattern can be another.", "It isn't an altermagnet, since an inversion takes one spin's atoms to the other's, which makes the two spins' bands the same at every k-point. None of the orders that were searched is one.", "The remaining notes are on the crystal's structure and ground state.", "Another structure of this formula, one from the Materials Project in space group Pnma, lies 28 meV per atom below the crystal."]}}